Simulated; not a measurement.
{"formula": "YRu2GeSi", "space_group": "I4mm", "property": "orbital make-up of the electronic states", "method": {"name": "r²SCAN, with Löwdin's projections of the states", "program": "our DFT code", "known_error": "In our tests on 61 crystals, our DFT code and VASP agreed within 0.05 eV on a centre and 1 point on a share nine times in ten, but another choice of orbitals often changes a share by 10 to 60% of itself, and typically moves a centre by 0.1 eV, or by 0.3 for an early metal's d and 0.7 for a metal's p."}, "notes": ["Our DFT code projects the states on free atoms' orbitals, made orthogonal by Löwdin's method, and our own script averages over energy, so counts and shares are approximate.", "A shell's centre is the mean energy of the middle 80% of its filled states, over all its element's atoms, and its marks are the means around their 10% and 90% points. Its count includes its share of the bonds, so a formally empty shell has one too.", "Energies are from the Fermi level, and states are counted down to −12 eV, or −17 for Y 4d, Ge 4s, Ge 4p and Si 3p. A shell may have gaps between its marks, so its centre is a mean and needn't be a level. Weight in a distant band can pull a mark far out, and the centre too.", "Densities of states are of both spins, and are converged to about 5%, except beside narrow peaks and in dips. Those at the Fermi level are averaged over about 0.1 eV, so beside a steep edge they take in its tail.", "The rest of the states lies in shells that aren't named, such as most elements' outer s, or in no orbital, as between the atoms. Most metals' empty p shells aren't projected on, so their neighbours' counts and shares take in part of that weight.", "The d shell of Y is wide enough to take in part of the neighbours' states, so its weight in the filled states and at the Fermi level can be too high."], "structure": {"cell": {"a": 4.199, "c": 9.679}, "sites": [["Y", "2a", 0, 0, 0], ["Ru", "4b", 0, 0.5, 0.2453], ["Ge", "2a", 0, 0, 0.3728], ["Si", "2a", 0, 0, 0.6365]], "relaxed_in": "r²SCAN", "starting_structure": "a calculated one from the Open Quantum Materials Database"}, "values": {"filled_shells": {"Y 4d": {"electrons_per_atom": 1.9, "centre_eV": -2.67, "lower_mark_eV": -7.5, "upper_mark_eV": -0.3}, "Ru 4d": {"electrons_per_atom": 7.5, "centre_eV": -2.36, "lower_mark_eV": -4.9, "upper_mark_eV": -0.7}, "Ge 4s": {"electrons_per_atom": 1.3, "centre_eV": -9.35, "lower_mark_eV": -10.4, "upper_mark_eV": -5.0}, "Ge 4p": {"electrons_per_atom": 2.8, "centre_eV": -3.53, "lower_mark_eV": -5.9, "upper_mark_eV": -1.2}, "Si 3p": {"electrons_per_atom": 2.7, "centre_eV": -3.59, "lower_mark_eV": -6.0, "upper_mark_eV": -1.3}}, "states_at_the_fermi_level_per_eV_per_atom": 0.42, "mean_states_per_eV_per_atom_in_ranges_from_the_fermi_level": {"−1.5 to 0 eV": 0.86, "−0.3 to 0 eV": 0.56, "0 to 0.3 eV": 0.39, "0 to 1.5 eV": 0.34}, "shares_at_the_fermi_level_percent": {"Ru 4d": 50, "Y 4d": 24, "Ge 4p": 8, "Si 3p": 7, "Ge 4s": 1, "the rest": 10}, "states_at_the_fermi_level_per_eV_per_atom_of_its_element": {"Y 4d": 0.5, "Ru 4d": 0.53, "Ge 4s": 0.027, "Ge 4p": 0.18, "Si 3p": 0.15}}, "ground_state": {"method": "r²SCAN", "program": "our DFT code", "energy_above_hull_meV_per_atom": 0, "magnetic_order": "none"}, "notes_on_the_results": {"notes": ["Within 1.5 eV of the Fermi level the density of states, per eV and atom and averaged over about 0.1 eV, is highest (1.21) at −1.30 eV. It stays above half of that from −2.38 to −0.58 eV, which reaches beyond those 1.5 eV. Within 1.5 eV of the Fermi level it is lowest (0.29) at +0.80 eV."]}, "run_times": {"this_property": ["Our DFT code, r²SCAN single point with density of states (5 atoms, 9×9×9 k-mesh, 17×17×17 k-mesh for the density of states): 46 s on 4 vCPUs (AMD EPYC)."]}}